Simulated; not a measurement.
{"formula": "CdSeO4", "space_group": "Pmn2_1", "property": "dielectric response", "method": {"name": "r²SCAN perturbation theory, at 0 K", "program": "dft", "known_error": "In our tests against measurements, in r²SCAN, electronic permittivities of main-group and closed-shell compounds were typically 4% too high (65 crystals), and static ones under 20 were 4% off (85, mostly measured at room temperature)."}, "notes": ["The indices and the reflectance, at normal incidence, hold well below the gap and above the vibrations, and the polarisability is by Clausius and Mossotti's relation. A single permittivity is a mean over directions, and the single index and the reflectance follow from the mean electronic permittivity. The principal indices are listed lowest first, and the birefringence is their spread.", "Tensors have x along a and y in the plane of a and b, and a Born tensor is that of the atom at its site's listed position, with a row for each direction of the field. An element's sites are numbered in the structure's order.", "The listed frequencies are harmonic, at Γ and transverse, with each degenerate set given once. Stability away from Γ wasn't calculated.", "The static permittivity is for a cell that keeps its shape, so it leaves out any part from a piezoelectric strain.", "The remaining notes are on the crystal's structure and ground state.", "The gap in r²SCAN is typically 20 to 30% too narrow, by our tests."], "structure": {"cell": {"a": 6.602, "b": 4.948, "c": 4.968}, "sites": [["Cd", "2a", 0, 0.1024, 0], ["Se", "2a", 0, 0.653, 0.4604], ["O", "2a", 0, 0.3308, 0.3901], ["O", "2a", 0, 0.6895, 0.7883], ["O", "4b", 0.1958, 0.8082, 0.3179]], "relaxed_in": "r²SCAN", "starting_structure": "a calculated one from the Materials Cloud three-dimensional crystals database, as copied in the data set Massive Atomic Diversity"}, "values": {"static_permittivity": 8.08, "electronic_permittivity": 3.3, "ionic_permittivity": 4.78, "refractive_index": 1.82, "principal_refractive_indices": [1.81, 1.818, 1.82], "birefringence": 0.01, "reflectance_below_the_gap": 0.084, "electronic_polarisability_Å3_per_formula_unit": 8.4, "static_permittivity_tensor": [[8.59, 0, 0], [0, 8.57, 0], [0, 0, 7.07]], "electronic_permittivity_tensor": [[3.27, 0, 0], [0, 3.31, 0], [0, 0, 3.31]], "born_charges_e": [{"site": "Cd", "mean": 2.63, "tensor": [[2.68, 0, 0], [0, 2.63, 0.09], [0, 0.12, 2.58]]}, {"site": "Se", "mean": 3.53, "tensor": [[3.51, 0, 0], [0, 3.58, -0.08], [0, 0.17, 3.5]]}, {"site": "O1", "mean": -1.47, "tensor": [[-0.92, 0, 0], [0, -2.11, -0.54], [0, -0.5, -1.39]]}, {"site": "O2", "mean": -1.48, "tensor": [[-0.94, 0, 0], [0, -1.36, -0.34], [0, -0.4, -2.13]]}, {"site": "O3", "mean": -1.6, "tensor": [[-2.16, -0.5, 0.15], [-0.31, -1.37, 0.3], [0.07, 0.23, -1.28]]}], "infrared_active_frequencies_cm-1": [68, 83, 112, 120, 133, 139, 142, 174, 250, 254, 258, 319, 370, 371, 372, 404, 409, 472, 484, 798, 831, 837, 861, 880, 885, 895], "permittivity_that_each_adds": [0.0, 0.01, 1.24, 0.31, 1.25, 0.43, 0.0, 0.0, 0.04, 0.09, 0.09, 0.01, 0.08, 0.27, 0.16, 0.05, 0.05, 0.16, 0.06, 0.21, 0.02, 0.03, 0.09, 0.0, 0.03, 0.11], "other_optical_frequencies_cm-1": [65, 124, 150, 222, 318, 395, 832], "highest_polar_longitudinal_frequency_cm-1": 949}, "ground_state": {"method": "r²SCAN", "program": "dft", "energy_above_hull_meV_per_atom": 8, "magnetic_order": "none"}, "notes_on_the_results": {"notes": ["Of the 4.78 that the ions add to the mean permittivity, 1.25 comes from the vibration at 133 cm⁻¹ (kinetic energy 53% Cd, 30% O and 17% Se), 1.24 from that at 112 cm⁻¹ (45% O, 41% Cd and 13% Se) and 0.43 from that at 139 cm⁻¹ (47% O, 35% Cd and 18% Se). The polar vibrations' mean frequency, weighted by what each adds and taken over inverse squares, is 146 cm⁻¹.", "The lowest optical vibration's kinetic energy is 63% Cd, 21% Se and 16% O, and the highest one's 83% O and 17% Se.", "The remaining notes are on the crystal's structure and ground state.", "The crystal lies 8 meV per atom above another structure of this formula, one from the Materials Project in space group Cmcm."]}, "run_times": {"this_property": ["r²SCAN DFPT Γ-point phonons, permittivity and Born charges with their ground state (12 atoms, 72 k-points, further k-points of its own for the field's response): 43 s on 16 vCPUs (AMD EPYC)."]}}